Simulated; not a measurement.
{"formula": "AgZn2In2", "space_group": "C2/c", "property": "relaxed structure and formation energy", "method": {"name": "r²SCAN", "program": "dft", "known_error": "On alloys and other crystals with few anions or none in our tests, it missed measured formation enthalpies by 0.05 eV per atom and volumes by 1.5% on average. Its competing phases and elements may have used any of our builds. Put on one zero, their energies agreed within 0.13 meV per atom in nine of ten, but about one magnetic run in fifty ended in another state."}, "notes": ["A learned potential took the relaxation's first steps, and DFT finished it. No distortion of lower symmetry was looked for, except any that an order of spins or orbitals brings, so the crystal may be unstable against one.", "The hull is built from a list of measured and predicted phases of these elements, in the same method. Most of those were relaxed by a learned potential and then loosely by DFT, which in a few left the potential's cell as it was.", "In our tests the cohesive energies of 22 transition metals missed by 0.4 eV per atom on average, and a compound carries its elements' errors in proportion.", "The states at the Fermi level are averaged over about 0.1 eV.", "The formation energy is relative to fcc Ag, hcp Zn and tetragonal In.", "Our list of phases has no other structure of this formula, so none was compared."], "values": {"formation_energy_eV_per_atom": 0.035, "energy_above_hull_meV_per_atom": 76, "cohesive_energy_eV_per_atom": 2.09, "band_gap_eV": 0.0, "states_at_fermi_level_per_eV_per_atom": 0.36, "unenhanced_sommerfeld_coefficient_mJ_per_K2_per_mol_of_atoms": 0.85, "density_g_per_cm3": 7.7, "volume_Å3_per_atom": 20.2, "magnetic_order": "none", "dimensions_of_bonding": 3, "is_polar": false, "nearest_neighbours_Å": {"Zn–Zn": 2.56, "Ag–Zn": 2.73, "Zn–In": 2.8}, "neighbours": {"Ag": "4 Zn at 2.73 Å, 2 Ag at 2.83 Å and 4 In (2 at 2.95 and 2 at 2.98 Å)", "Zn": "1 Zn at 2.56 Å, 2 Ag at 2.73 Å and 5 In at 2.80 to 2.92 Å", "In": "5 Zn at 2.80 to 2.92 Å, 2 Ag at 2.95 and 2.98 Å and 2 In at 3.25 and 3.43 Å"}, "lowest_mixture_of_other_formulas": [{"formula": "Ag3ZnIn8", "space_group": "Pm-3m", "share_of_atoms": 0.533, "formation_energy_eV_per_atom": -0.052, "structure_is_by_analogy": true}, {"formula": "AgZn5", "space_group": "P-62m", "share_of_atoms": 0.4, "formation_energy_eV_per_atom": -0.032, "structure_is_from": "OQMD"}, {"formula": "ZnIn2", "space_group": "Fm-3m", "share_of_atoms": 0.067, "formation_energy_eV_per_atom": -0.011, "structure_is_from": "Alexandria"}], "energy_above_that_mixture_meV_per_atom": 76}, "structure": {"cell": {"a": 10.929, "b": 6.773, "c": 5.669, "beta": 105.66}, "sites": [["Ag", "4e", 0, 0.002, 0.25], ["Zn", "8f", 0.1497, 0.2552, 0.0751], ["In", "8f", 0.1231, 0.3341, 0.5624]], "relaxed_in": "r²SCAN", "before_relaxation": {"source": "a calculated one from the Alexandria database", "space_group": "C2/c", "cell": {"a": 11.179, "b": 6.821, "c": 5.767, "beta": 105.79}, "sites": [["Ag", "4e", 0, 0.0017, 0.25], ["Zn", "8f", 0.1521, 0.2473, 0.0783], ["In", "8f", 0.1211, 0.3395, 0.5609]]}}, "notes_on_the_results": {"notes": ["No lower state came from starting with parallel spins."]}, "run_times": {"relaxation_and_ground_state": ["The learned potential PET-MAD, first guess at the structure, which DFT may not use (10 atoms): 10 s on 4 vCPUs (Intel Xeon).", "r²SCAN single point, 2 runs (10 atoms): 17 s (180 k-points, light settings) and 19 s (48 k-points, spin-polarised) on 4 vCPUs (Intel Xeon).", "r²SCAN single point, 3 runs (10 atoms): from 6 s (180 k-points, spin-polarised, light settings) to 10 s (448 k-points) on 16 vCPUs, summing to 23 s.", "r²SCAN relaxation, 2 runs (10 atoms): 8 s (196 k-points, 4 steps) and 35 s (448 k-points, 7 steps) on 16 vCPUs (AMD EPYC).", "r²SCAN single point with band energies (10 atoms, 216 k-points, bands at 297 k-points): 12 s on 16 vCPUs (AMD EPYC).", "Together these used 24 vCPU-minutes."]}}